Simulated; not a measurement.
{"property": "binding of a point defect to a dislocation", "host": "BAs", "host_structure": "zinc-blende", "dislocation": "30° Shockley partial", "burgers_vector": "1/6⟨112⟩, 1.95 Å long", "line": "⟨110⟩", "glide_plane": "{111}", "core": "As core", "form": "glide set, with its core atoms paired along the line", "defect": "Cr in place of B", "series": ["Substitutes for B, and its vacancy, at the 30° Shockley partial (As core) in BAs, by defect", "Cr in place of B at the dislocations of BAs, by dislocation"], "definition": "The defect's energy in the perfect crystal less that at its best place found at the core, each over the same cell without it, so that a positive value means attraction. The defect is defined by the atoms added and removed, and may take any shape. The main value has the Fermi level at the middle of each method's own gap, and on each side the charge that HSE06 makes stable there, among those found. The cores' own bands keep their filling.", "cell": "A periodic cell of 576 atoms, 13.5 Å long along the line, has two straight dislocations of opposite sign, joined by a ribbon of intrinsic stacking fault. Each lies 16 Å from the nearest other, and the cell was strained to cancel its mean stress, except along the line. The two cores are chemically unlike, and can carry opposite charges, which shifts each one's electrostatic potential. One dislocation takes the defect.", "method": "Plane-wave PAW DFT in our DFT code, at 0 K, with no vibrations or spin–orbit coupling. Every run has a cutoff of 330 eV (the middle of its fade, and below the program's default for many elements), with our DFT code's larger frozen core for As, and Gaussian smearing of 0.01 eV. r²SCAN relaxed the structures, at its own lattice. The values in HSE06 and a dielectric-dependent r²SCAN hybrid (10.7% exact exchange, which is 1/ε∞ in r²SCAN) are single points on those. Each supercell's energy follows our DFT code's search for lower electronic states, magnetic ones included. The reference is a perfect supercell of 576 atoms with the same length along the line. Forces are under 0.02 eV/Å, at the k-point (¼, ¼, ¼). Charged cells have Kumagai and Oba's correction, with r²SCAN's static permittivity (a mean of 9.4), and the two cells are aligned by the potential at the atoms farthest from the cores. A charge counts only where our own test finds its carriers bound to the defect, and not spread through the cell or along a core. A carrier that only a hybrid's own relaxation would trap is missed.", "search": "At the core the learned potential PET-OMat made 68 relaxations, from unlike sites and from random leaps. At each charge of the main search another learned potential relaxed 48 starts. DFT relaxed 13 structures: the lowest of those and some sites picked for their strain or bonding, and at other charges its own lowest and some with a bond opened. The perfect crystal was searched likewise, with 7 in DFT.", "known_errors": "This kind of calculation missed its small check against measurements. In Si, r²SCAN binds neutral O 44% and neutral B 90% more strongly than measured, and neutral Au 53% more weakly, though measurements average over sites. A weaker check of sites, mostly against images of nitride alloys, passed with 9 of 10: in eight cases in GaN, AlN and diamond (four from one experiment) r²SCAN puts the solute on the observed side of the core, as its size alone would, and in GaN it picks the dislocation that gathers more Al, but not the one that gathers more Mg. Binding energies in other hosts, and the charge levels, are unchecked. In 15 repeats, a cell with 1.8 times the atoms changed r²SCAN's binding by 0.025 eV (3%) on average, and by up to 0.08 eV (20%) for a charged dopant in GaAs. In 5, a longer line changed it by 0.016 eV (1%) on average. In 29 random cases, two searches from different seeds, one twice as wide and neither with exchanges of atoms, gave main values within 0.05 eV in 25. For a vacancy and an interstitial in SiC they differed by 0.6 and 0.7 eV (19 and 66%). In 6 cases the energy at some charge differed by over 0.1 eV, so the other charges and the levels are less sure. On 67 bindings in 14 semiconductors, r²SCAN in VASP differed by 0.024 eV (2%) on average, and at most by 0.18 eV (43%), for Cu in InP. That leaves out five in which VASP ended in another spin state, and those in which it gave no value. In 58 tests of r²SCAN, PBEsol and RPBE on small cells, these settings gave forces within 0.5% of those at 600 eV with the default cores.", "doubts": ["A charged defect's binding here includes the electrostatic potential of a charged line, which depends on the distance to the other core, and in a real crystal on its screening.", "Some of these results are doubtful; see the notes after them."], "charge": {"at_the_core": -1, "in_the_perfect_crystal": 0}, "binding_energy_eV": {"r²SCAN": 1.76, "HSE06": 1.96, "dielectric-dependent r²SCAN hybrid": 1.91}, "agreement": "All find attraction. They span 0.20 eV, or 11% of their mean size.", "by_charge": {"+1": {"r²SCAN at the core": "leaves holes in a band", "r²SCAN in the perfect crystal": "4 As at 2.30 Å, 2.0 μB"}, "0": {"r²SCAN at the core": "4 As at 2.34–2.39 Å, 3.0 μB", "r²SCAN in the perfect crystal": "4 As at 2.29–2.33 Å, 3.0 μB", "binding_eV": {"r²SCAN": 1.66, "HSE06": 1.73}}, "−1": {"r²SCAN at the core": "4 As at 2.34–2.38 Å, 4.0 μB", "r²SCAN in the perfect crystal": "4 As at 2.30–2.34 Å, 4.0 μB", "binding_eV": {"r²SCAN": 2.1, "HSE06": 2.16}}}, "charge_levels": {"about": "Transitions between the charges that count, in eV above the perfect crystal's valence edge, so with no shallow, hydrogen-like ones. HSE06 has only the charges that r²SCAN makes stable, or nearly so, in or near its gap, at the core or in the crystal. The core's are given only within the window in which the clean core stays neutral, as judged by the clean array's bands and by opening a bond to trap two carriers.", "r²SCAN": {"crystal's_gap": 1.4, "in_the_perfect_crystal": {"+1/0": 0.3, "0/−1": 1.03}, "window": [0.11, 0.7], "at_the_core": {"0/−1": 0.6}, "binding_eV_with_the_Fermi_level_at_the_window's_ends": [1.47, 1.76]}, "HSE06": {"crystal's_gap": 1.84, "in_the_perfect_crystal": {"+1/0": 0.29, "0/−1": 1.12}, "window": [0.12, 1.16], "at_the_core": {"0/−1": 0.7}, "binding_eV_with_the_Fermi_level_at_the_window's_ends": [1.57, 2.16]}}, "by_place": {"about": "r²SCAN's binding at each unlike place that it relaxed, with the charge 0 there and in the perfect crystal.", "columns": ["x from the core's middle (Å)", "y", "the clean site's volume (% over the crystal's)", "nearest atoms", "binding (eV)"], "rows": [[0.2, 2.6, 6.0, "4 As at 2.34–2.39 Å", 1.66], [0.2, 2.6, 6.9, "4 As at 2.34–2.39 Å", 1.64], [1.7, 0.3, 6.2, "4 As at 2.28–2.38 Å", 1.23], [-6.8, -8.2, 0.0, "4 As at 2.28–2.33 Å", 0.03, "between the dislocations"], [0.8, -5.9, -3.1, "4 As at 2.27–2.32 Å", -0.09]]}, "structures_in_r²SCAN": {"about": "Of the main states. Atoms are given in Å from the guest, with z along the line, and at the core y normal to {111}. The crystal's nearest neighbours are 2.07 Å apart. A Löwdin charge depends on its basis, and suits only a comparison of the two places.", "clean_core": {"period_ang": 6.77, "in_6.77_ang_of_line": {"rings_of_3_4_5_or_7_atoms": {"5": 3}, "atoms_without_their_four_usual_neighbours": {"As bonded to 1 As and 3 B": 2}}, "shortest_and_longest_bonds_ang": {"B–As": [2.01, 2.19], "As–As": [2.6, 2.6]}, "least_and_greatest_bond_angle_deg": [93, 125]}, "at_the_core": {"ang_from_the_core's_middle": 2.7, "side": "away from the extra half-plane (stretched)", "clean_site's_Voronoi_volume_percent_over_the_crystal's": 6.0, "clean_site's_neighbours": {"As": 4}, "electron's_potential_energy_at_the_clean_site_over_the_far_atoms'_eV": -0.57, "nearest_atoms": "4 As at 2.34–2.38 Å", "ang_off_its_site": 0.43, "host_atoms_that_moved_over_0.3_bonds": 0, "Lowdin_charge_e": 0.72, "moment_added_to_the_cell_muB": 4.0, "guest's_Hirshfeld_moment_muB": 3.35, "charge_correction_eV": 0.09, "atoms": ["Cr 0.00 0.00 0.00", "As -2.07 -0.70 -0.86", "As 1.54 -0.75 1.62", "As 1.27 -0.62 -1.91", "As 0.25 2.33 -0.45", "B -2.81 0.11 0.95", "B 0.30 0.01 3.05", "As -1.76 -0.61 2.64", "B -0.75 2.92 1.23", "B 1.46 -2.68 -1.57", "B -2.20 -2.73 -1.03", "As -0.33 -3.52 -0.92", "As -2.74 2.20 1.05", "As 0.26 2.14 2.97", "B 2.23 2.93 -0.31", "B 1.64 -2.76 1.83", "B 0.23 0.04 -3.71"]}, "in_the_perfect_crystal": {"nearest_atoms": "4 As at 2.29–2.33 Å", "ang_off_its_site": 0.19, "host_atoms_that_moved_over_0.3_bonds": 0, "Lowdin_charge_e": 0.73, "moment_added_to_the_cell_muB": 3.0, "guest's_Hirshfeld_moment_muB": 2.8, "relaxation_volume_from_the_cell's_pressure_ang3": 15.7, "atoms": ["Cr 0.00 0.00 0.00", "As 1.04 -1.01 1.77", "As -0.12 2.27 -0.22", "As 0.97 -0.87 -1.93", "As -2.16 -0.87 -0.15", "B -0.06 -0.14 3.29", "B -1.07 2.71 1.56", "B 1.90 2.70 -0.15", "B 2.91 -0.14 1.59", "B -3.03 -0.12 1.57", "B 2.89 -0.12 -1.84", "B -1.10 2.77 -1.91", "B -0.07 -0.11 -3.54", "B -3.03 -0.11 -1.85", "B 0.95 -3.01 1.63", "B -2.04 -2.92 -0.13", "B 0.92 -2.92 -1.83"]}}, "notes_on_the_results": {"doubts": ["In r²SCAN the clean cell would itself take up charge at that Fermi level, so the neutral line isn't the true reference there.", "Our DFT code warned of reoriented_spins in r²SCAN."]}, "run_times": ["r²SCAN relaxation of the host alone in the dipole's cell, with a search for lower electronic states, in our DFT code (576 atoms): 33 s on one H100.", "a search of a defect's sites and shapes, with the learned potential PET-OMat, 2 runs (576 atoms): 242 to 326 s each on 16 vCPUs (AMD EPYC 9755).", "r²SCAN relaxation of the defect in the dipole's cell, with a search for lower electronic states, in our DFT code, 13 runs (576 atoms): 34 to 60 s each on one H100.", "relaxations with a learned potential, and not DFT, 6 runs (576 atoms): 6 to 13 s each on one shared H100.", "r²SCAN relaxation of the host after the guest has left, in the dipole's cell, with a search for lower electronic states, in our DFT code (576 atoms): 22 s on one H100.", "HSE06 single point of the defect in the dipole's cell, with a search for lower electronic states, in our DFT code, 2 runs (576 atoms): 53 to 102 s each on one H100.", "HSE06 single point of the host alone in the dipole's cell, with a search for lower electronic states, in our DFT code (576 atoms): 39 s on one H100.", "r²SCAN relaxation of carriers that the clean core traps, in the dipole's cell, with a search for lower electronic states, in our DFT code, 2 runs (576 atoms): 25 to 28 s each on one H100.", "HSE06 single point of carriers that the clean core traps, in the dipole's cell, with a search for lower electronic states, in our DFT code (576 atoms): 38 s on one H100.", "dielectric-dependent r²SCAN hybrid single point of the defect in the dipole's cell, with a search for lower electronic states, in our DFT code (576 atoms): 96 s on one H100.", "dielectric-dependent r²SCAN hybrid single point of the host alone in the dipole's cell, with a search for lower electronic states, in our DFT code (576 atoms): 48 s on one H100.", "r²SCAN relaxation of the host alone in the perfect supercell, with a search for lower electronic states, in our DFT code (576 atoms): 20 s on one H100.", "r²SCAN relaxation of the defect in the perfect supercell, with a search for lower electronic states, in our DFT code, 7 runs (576 atoms): 33 to 65 s each on one H100.", "HSE06 single point of the defect in the perfect supercell, with a search for lower electronic states, in our DFT code, 3 runs (576 atoms): 51 to 106 s each on one H100.", "HSE06 single point of the host alone in the perfect supercell, with a search for lower electronic states, in our DFT code (576 atoms): 38 s on one H100.", "dielectric-dependent r²SCAN hybrid single point of the defect in the perfect supercell, with a search for lower electronic states, in our DFT code (576 atoms): 100 s on one H100.", "dielectric-dependent r²SCAN hybrid single point of the host alone in the perfect supercell, with a search for lower electronic states, in our DFT code (576 atoms): 47 s on one H100."]}